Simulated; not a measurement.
{"formula": "Y12Pd6Bi", "space_group": "Im-3", "property": "relaxed structure and formation energy", "method": {"name": "r²SCAN", "program": "dft", "known_error": "On alloys and other crystals with few anions or none in our tests, it missed measured formation enthalpies by 0.05 eV per atom and volumes by 1.5% on average. Its competing phases and elements may have used any of our builds. Put on one zero, their energies agreed within 0.13 meV per atom in nine of ten, but about one magnetic run in fifty ended in another state."}, "notes": ["A learned potential took the relaxation's first steps, and DFT finished it. No distortion of lower symmetry was looked for, except any that an order of spins or orbitals brings, so the crystal may be unstable against one.", "The values with spin–orbit coupling rest on a further run, with no atom moved. All the others leave it out.", "The hull is built from a list of measured and predicted phases of these elements, in the same method. Most of those were relaxed by a learned potential and then loosely by DFT, which in a few left the potential's cell as it was.", "In our tests the cohesive energies of 22 transition metals missed by 0.4 eV per atom on average, and a compound carries its elements' errors in proportion.", "Without spin–orbit coupling, which lowers free atoms of Tl, Pb, Bi and Po, the cohesive energy is too high.", "The states at the Fermi level are averaged over about 0.1 eV.", "The formation energy is relative to hcp Y (ferromagnetic in r²SCAN, unlike the real metal; the moments lower that metal by about 40 meV per Y atom), fcc Pd (ferromagnetic in r²SCAN, unlike the real metal; the moments lower that metal by about 10 meV per Pd atom) and rhombohedral Bi.", "Our list of phases has no other structure of this formula, so none was compared."], "structure": {"cell": {"a": 10.02}, "sites": [["Y", "24g", 0, 0.1849, 0.3022], ["Pd", "12e", 0.1358, 0, 0.5], ["Bi", "2a", 0, 0, 0]], "relaxed_in": "r²SCAN", "before_relaxation": {"source": "a calculated one from the Alexandria database", "space_group": "Im-3", "cell": {"a": 10.044}, "sites": [["Y", "24g", 0, 0.1851, 0.3001], ["Pd", "12e", 0.1357, 0, 0.5], ["Bi", "2a", 0, 0, 0]]}}, "values": {"formation_energy_eV_per_atom": -0.69, "energy_above_hull_meV_per_atom": 24, "cohesive_energy_eV_per_atom": 4.71, "band_gap_eV": 0.0, "states_at_fermi_level_per_eV_per_atom": 0.53, "unenhanced_sommerfeld_coefficient_mJ_per_K2_per_mol_of_atoms": 1.25, "density_g_per_cm3": 6.32, "volume_Å3_per_atom": 26.47, "magnetic_order": "none", "formation_energy_with_spin_orbit_eV_per_atom": -0.682, "band_gap_with_spin_orbit_eV": 0.0, "states_at_fermi_level_with_spin_orbit_per_eV_per_atom": 0.53, "dimensions_of_bonding": 3, "is_polar": false, "nearest_neighbours_Å": {"Y–Pd": 2.68, "Y–Bi": 3.55}, "neighbours": {"Y": "3 Pd (1 at 2.68 and 2 at 3.04 Å) and 1 Bi at 3.55 Å", "Pd": "6 Y (2 at 2.68 and 4 at 3.04 Å) and 1 Pd at 2.72 Å", "Bi": "12 Y at 3.55 Å [icosahedron]"}, "shortest_distances_of_other_pairs_Å": {"Y–Y": 3.71}, "lowest_mixture_of_other_formulas": [{"formula": "Y3Pd", "space_group": "Pnma", "share_of_atoms": 0.421, "formation_energy_eV_per_atom": -0.481, "structure_is_from": "the Materials Project"}, {"formula": "YPd", "space_group": "Cmcm", "share_of_atoms": 0.368, "formation_energy_eV_per_atom": -0.921, "structure_is_from": "the Materials Project"}, {"formula": "Y5PdBi2", "space_group": "Pnma", "share_of_atoms": 0.21, "formation_energy_eV_per_atom": -0.82, "structure_is_by_analogy": true}], "energy_above_that_mixture_meV_per_atom": 24}, "notes_on_the_results": {"notes": ["No lower state came from starting with parallel spins."]}, "run_times": {"relaxation_and_ground_state": ["The learned potential PET-MAD, first guess at the structure, which DFT may not use (19 atoms): 18 s on 4 vCPUs (AMD EPYC).", "r²SCAN single point, 4 runs (19 atoms): from 21 s (4×4×4 k-mesh, light settings) to 43 s (4×4×4 k-mesh, spin-polarised, light settings) on 4 vCPUs (Intel Xeon), summing to 2.4 min.", "r²SCAN single point (19 atoms, 6×6×6 k-mesh): 12 s on 16 vCPUs (Intel Xeon).", "r²SCAN relaxation (19 atoms, 5×5×5 k-mesh, 5 steps): 12 s on 16 vCPUs (Intel Xeon).", "r²SCAN single point with band energies (19 atoms, 5×5×5 k-mesh, bands at 35 k-points): 16 s on 16 vCPUs (Intel Xeon).", "r²SCAN single point with density of states (19 atoms, 32 k-points, 256-point k-mesh for the density of states): 13 s on 16 vCPUs (Intel Xeon).", "r²SCAN+SOC single point with density of states (19 atoms, 32 k-points, 256-point k-mesh for the density of states): 40 s on 16 vCPUs (Intel Xeon).", "Together these used 36 vCPU-minutes."]}}